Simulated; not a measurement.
{"formula": "Ba2MgSb2", "space_group": "Cmc2_1", "property": "infrared spectrum", "method": {"name": "r²SCAN+rVV10, from the harmonic vibrations at Γ and the Born charges, with the response to a field in r²SCAN", "program": "dft", "known_error": "In our tests of r²SCAN on 200 measured infrared and Raman lines of 41 crystals, half of the frequencies were within 1.6% and nine in ten within 7%, soft ones worst, but no intensity was compared with a measurement."}, "notes": ["By symmetry, the optical modes are 5A2, seen in Raman spectra alone; and 9A1 + 4B1 + 9B2, seen in both Raman and infrared spectra.", "Only a few kinds of bond are examined in naming a mode's motion, so it may also stretch others.", "The lines are at their harmonic, transverse frequencies. Stability away from Γ wasn't calculated. Intensities are areas, averaged over directions and for a mole of the formula as it's written. A relative one has the largest as 100, and is null where symmetry forbids the line. Brackets give the direction of the field that is absorbed. Only the main shares of the kinetic energy are given.", "The values leave out spin–orbit coupling.", "The remaining notes are on the crystal's structure and ground state.", "Without spin–orbit coupling, a narrow gap in r²SCAN+rVV10 of a compound of Sb, Te, Hg or Tl can be too wide as well as too narrow.", "With spin–orbit coupling a gap in r²SCAN+rVV10 is usually too narrow, so it needn't be nearer the real one than the gap without."], "caution": "Some of these results are doubtful; see the notes after them.", "structure": {"cell": {"a": 4.901, "b": 18.34, "c": 8.477}, "sites": [["Ba", "4a", 0, 0.0351, 0], ["Ba", "4a", 0, 0.2049, 0.3244], ["Mg", "4a", 0, 0.408, 0.1448], ["Sb", "4a", 0, 0.1673, 0.7211], ["Sb", "4a", 0, 0.4393, 0.7956]], "relaxed_in": "r²SCAN+rVV10", "starting_structure": "a calculated one from the Open Quantum Materials Database"}, "values": {"infrared_active_lines": 22, "strongest_line_cm-1": 234, "its_intensity_km_per_mol": 225, "total_intensity_km_per_mol": 1115, "highest_polar_longitudinal_frequency_cm-1": 249, "lines": [{"frequency_cm-1": 50, "symmetry": "A1 (∥ c)", "relative_intensity": 1, "raman_active": true, "kinetic_energy": "Ba 51%, Sb 48%"}, {"frequency_cm-1": 54, "symmetry": "A2", "relative_intensity": null, "raman_active": true, "kinetic_energy": "Ba 70%, Sb 28%"}, {"frequency_cm-1": 58, "symmetry": "B2 (∥ b)", "relative_intensity": 1, "raman_active": true, "kinetic_energy": "Ba 60%, Sb 38%"}, {"frequency_cm-1": 62, "symmetry": "B1 (∥ a)", "relative_intensity": 1, "raman_active": true, "kinetic_energy": "Ba 82%, Sb 18%"}, {"frequency_cm-1": 65, "symmetry": "A1 (∥ c)", "relative_intensity": 0, "raman_active": true, "kinetic_energy": "Ba 55%, Sb 43%"}, {"frequency_cm-1": 69, "symmetry": "A1 (∥ c)", "relative_intensity": 0, "raman_active": true, "kinetic_energy": "Ba 92%"}, {"frequency_cm-1": 78, "symmetry": "A2", "relative_intensity": null, "raman_active": true, "kinetic_energy": "Ba 76%, Sb 21%"}, {"frequency_cm-1": 84, "symmetry": "B2 (∥ b)", "relative_intensity": 11, "raman_active": true, "kinetic_energy": "Sb 53%, Ba 45%"}, {"frequency_cm-1": 90, "symmetry": "A2", "relative_intensity": null, "raman_active": true, "kinetic_energy": "Sb 51%, Ba 45%"}, {"frequency_cm-1": 92, "symmetry": "B1 (∥ a)", "relative_intensity": 11, "raman_active": true, "kinetic_energy": "Sb 71%, Ba 23%"}, {"frequency_cm-1": 93, "symmetry": "B2 (∥ b)", "relative_intensity": 34, "raman_active": true, "kinetic_energy": "Ba 63%, Sb 35%"}, {"frequency_cm-1": 99, "symmetry": "A1 (∥ c)", "relative_intensity": 31, "raman_active": true, "kinetic_energy": "Sb 66%, Ba 32%"}, {"frequency_cm-1": 99, "symmetry": "A2", "relative_intensity": null, "raman_active": true, "kinetic_energy": "Sb 91%"}, {"frequency_cm-1": 101, "symmetry": "B2 (∥ b)", "relative_intensity": 23, "raman_active": true, "kinetic_energy": "Ba 71%, Sb 23%"}, {"frequency_cm-1": 103, "symmetry": "A1 (∥ c)", "relative_intensity": 0, "raman_active": true, "kinetic_energy": "Sb 53%, Ba 42%"}, {"frequency_cm-1": 107, "symmetry": "A1 (∥ c)", "relative_intensity": 4, "raman_active": true, "kinetic_energy": "Sb 50%, Ba 46%"}, {"frequency_cm-1": 107, "symmetry": "B2 (∥ b)", "relative_intensity": 2, "raman_active": true, "kinetic_energy": "Sb 56%, Ba 41%"}, {"frequency_cm-1": 114, "symmetry": "B1 (∥ a)", "relative_intensity": 81, "raman_active": true, "kinetic_energy": "Sb 57%, Ba 43%"}, {"frequency_cm-1": 115, "symmetry": "B2 (∥ b)", "relative_intensity": 4, "raman_active": true, "kinetic_energy": "Sb 88%"}, {"frequency_cm-1": 119, "symmetry": "A1 (∥ c)", "relative_intensity": 35, "raman_active": true, "kinetic_energy": "Sb 71%, Ba 27%"}, {"frequency_cm-1": 123, "symmetry": "B2 (∥ b)", "relative_intensity": 21, "raman_active": true, "kinetic_energy": "Sb 54%, Ba 45%"}, {"frequency_cm-1": 151, "symmetry": "A1 (∥ c)", "relative_intensity": 72, "raman_active": true, "kinetic_energy": "Mg 85%", "motion": "stretches Mg–Sb"}, {"frequency_cm-1": 177, "symmetry": "B2 (∥ b)", "relative_intensity": 6, "raman_active": true, "kinetic_energy": "Mg 83%", "motion": "stretches Mg–Sb"}, {"frequency_cm-1": 223, "symmetry": "B2 (∥ b)", "relative_intensity": 42, "raman_active": true, "kinetic_energy": "Mg 94%", "motion": "stretches Mg–Sb"}, {"frequency_cm-1": 229, "symmetry": "A1 (∥ c)", "relative_intensity": 11, "raman_active": true, "kinetic_energy": "Mg 92%", "motion": "stretches Mg–Sb"}, {"frequency_cm-1": 234, "symmetry": "B1 (∥ a)", "relative_intensity": 100, "raman_active": true, "kinetic_energy": "Mg 89%", "motion": "stretches Mg–Sb"}, {"frequency_cm-1": 235, "symmetry": "A2", "relative_intensity": null, "raman_active": true, "kinetic_energy": "Mg 91%", "motion": "stretches Mg–Sb"}]}, "ground_state": {"method": "r²SCAN+rVV10", "program": "dft", "energy_above_hull_meV_per_atom": 5, "magnetic_order": "none"}, "notes_on_the_results": {"notes": ["The second strongest line, at 114 cm⁻¹, is 81% as strong as the strongest, so a small error could make them change places.", "The Born charges, as means over directions and each element's atoms, are 2.33 for Ba, 1.74 for Mg and −3.20 for Sb. A line's dipole needn't follow from the mean Born charges, since their principal values run from 1.49 to 3.38 for Ba.", "The remaining notes are on the crystal's structure and ground state.", "The crystal lies 5 meV per atom above another structure of this formula, one built by analogy with a form of Ba₂ZnSb₂, in space group Ibam."]}, "run_times": {"this_property": ["r²SCAN+rVV10 finite-difference Γ-point phonons with their ground state (10 atoms, 60 k-points): 2.6 min on 16 vCPUs (Intel Xeon).", "r²SCAN DFPT permittivity and Born charges with their ground state (10 atoms, 60 k-points, 225-point k-mesh for the density and further k-points of its own for the field's response): 85 s on 16 vCPUs (Intel Xeon).", "Together these used 65 vCPU-minutes."]}}